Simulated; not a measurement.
{"subject": "A step of wet etching: the Si–Si bond of SiH₃–SiH₃, attacked in water by HF, with 2 further water molecules", "context": "The cluster is a free molecule that stands for one site of silicon, with no lattice to hold it. The etchant is met in dilute HF. Clusters and etchants are crossed systematically, so this needn't be a workable etch, and one step's rate isn't a film's etch rate.", "cluster_smiles": "[SiH3:1][SiH3:2]", "etchant_smiles": "[FH:3]", "numbered_atoms": "1 is the centre, 2 leaves it, and 3 or an atom like it attacks. Protons on N, O, S and halogens are free to move, so the names are of the starting forms.", "total_charge": 0, "method": {"search": "A learned potential (OrbMol-v2), with a correction for the solvent that we fitted to DFT, searched at random for the complexes, intermediates and saddles, with protons passing directly or by way of the other molecules. It kept only paths on which the named etchant breaks the named bond, though a water may bind the centre too, and which leave the cluster's other bonds whole. So an attack by another of the molecules, on another bond or on a capping group may be faster. Most of that search ran on a quicker network that we taught to copy the potential, which then refined the lowest. All structures are closed shells, so no path by way of radicals, or of the solid's own electrons and holes, was searched.", "structures_and_vibrations": "B3LYP-D4 in PySCF, in a C-PCM continuum of water with SMD's radii (but at least 2 Å for metals), then converged the lowest candidates, followed each saddle downhill to both its ends by relaxations in short steps, and gave the vibrations, by differences of its forces. Its basis is def2-SVP on H to F, and def2-TZVP on heavier atoms without the main groups' f functions, with diffuse functions on N, chalcogens and halogens. Every structure, vibration and energy here is from DFT or beyond. ", "energies": "Final energies are single points by PySCF, in the def2-TZVPD basis with density fitting, in SMD's continuum of water at 25 °C, with SMD18's radii for Br and I and at least 2 Å for each metal. Elements past Kr have def2's scalar-relativistic core potentials, and there is no other relativity, no spin–orbit coupling and no counterpoise correction. The second continuum is C-PCM, with 1.2 times the van der Waals radii (1.32 Å for H, and at least 2.4 Å for metals) and no surface tensions. The values in a vacuum are on the same structures. There most ions with two or more negative charges don't bind their last electrons, which only the basis holds in. CCSD(T) is a composite estimate of its basis limit in a vacuum, with ωB97M-V's solvation energy added: Hartree–Fock in quadruple zeta, MP2's correlation extrapolated from triple and quadruple zeta (both by PySCF), and Psi4's DLPNO-CCSD(T) less its local MP2 in triple zeta, with its normal cut-offs, but for a tight one on pairs and looser ones on triples. The bases are jun-cc-pV(n+d)Z for H, B to F and Al to Cl, cc-pwCVnZ for the d block, and aug-cc-pwCVnZ less its highest diffuse shell for the heavier p block, with core potentials from Cu on. The d block's outer cores and the heavier p block's d shells are correlated, and other cores are frozen. On 14 small reactions of ours, the local approximation was 0.014 eV (0.6% of their mean size) from canonical CCSD(T) on average, and at most 0.04 eV (3%), and bound every complex a little too weakly.", "charges_and_bond_orders": "Charges, Wiberg's bond orders (both in intrinsic atomic orbitals) and frontier levels are ωB97M-V's in SMD. Atoms are numbered by their lines in that point's own structure, and angles are in degrees.", "free_energies": "A free energy adds to each method's energy the zero-point and thermal terms of a rigid rotor and harmonic oscillator, with Grimme's free-rotor entropy for soft modes, at 1 mol/L. Each state is the lowest arrangement that was found for it, with no symmetry number or entropy of conformers, so values are for one bond. Changes of conformer and of hydrogen bonds, the moves of protons away from an intermediate's centre or within the reactants' and products' complexes, and a metal's uptake of water are all taken to be fast.", "barriers_and_rates": "The barrier is the largest rise in free energy along the path, from the separate reactants, their complex, or any intermediate that is reached before that rise's top. B3LYP-D4, with estimated thermal terms, judges which minima off the path are so reached. But where such a minimum seemed deep enough to raise the barrier, and its way in lay within about 30 kJ/mol of that top, ωB97M-V at 25 °C settles it for all methods. Every method's barrier is along the path that is lowest by ωB97M-V, which needn't be its own lowest. Rates are Eyring's, with no tunnelling or recrossing. The continuum is that of pure water at 25 °C at every temperature, which is a rough stand-in for a hot or concentrated bath, and its own entropy is counted in the energy. Bringing molecules together costs a gas's entropy here, so a barrier from the separate reactants probably grows too fast with temperature, by roughly 15 kJ/mol in 100 K, and these rates give no reliable activation energy."}, "known_errors": "These calculations missed their check against measurements, in every method. On 31 measured rates of molecules in water, ωB97M-V's barriers are 13 kJ/mol (17%) off on average, which is over a hundredfold in rate. It orders 49 of 53 clearly different pairs of molecules' rates rightly, but its differences are about as far off as the measured ones are large. Against 19 etch rates of Si, Ge and their compounds, each taken as one site's barrier, it's 27 kJ/mol (30%) off, and orders only 16 of 21 clear pairs rightly, so it doesn't predict selectivities. Its 22 activation energies are 30 kJ/mol (51%) too low on average. No molecule tested an oxidation, fluoride's attack on Si, or any bond of Si or Ge but Si–O, and nothing tested HfO₂, ZrO₂, a low-k film or any III–V compound but AlN. For Si–Si and Si–H bonds, ωB97M-V's barriers are 4 kJ/mol (5%) off on average against five etch rates of silicon, in baths with no oxidant. In our own tests, three new searches in place of the one, with an earlier and less thorough way of following them up, moved 102 barriers by 4 kJ/mol (6%) on average, 13 of them by over 10, and by at most 26. Converging and vibrating the structures again in a triple-zeta basis on every atom moved 21 smaller cases' barriers by 1.2 kJ/mol (1.4%) on average, and by at most 4. The forces leave out the grid's response. Adding it, on a finer grid, moved 34 structures' free energies by 0.3 kJ/mol on average (0.4% of a typical barrier), and by at most 3.", "separate_reactants": {"about": "The zero of every level is the cluster alone at 1 mol/L, and the etchant together with its waters at 1 mol/L, each in the continuum.", "cluster": {"centre": "Si1", "centre's_charge": 0.39, "centre's_neighbours": [{"atoms": "Si1–Si2", "group": "SiH₃, which leaves", "length_ang": 2.348, "bond_order": 1.01, "charge": 0.39}, {"atoms": "Si1–H3", "group": "H", "length_ang": 1.487, "bond_order": 0.96, "charge": -0.13, "angle_from_the_leaving_atom": 110}, {"atoms": "Si1–H4", "group": "H", "length_ang": 1.487, "bond_order": 0.96, "charge": -0.13, "angle_from_the_leaving_atom": 110}, {"atoms": "Si1–H5", "group": "H", "length_ang": 1.487, "bond_order": 0.96, "charge": -0.13, "angle_from_the_leaving_atom": 110}], "highest_filled_eV": -10.248, "lowest_empty_eV": 1.155}, "etchant_with_its_waters": {"molecules": "HF + 2 H₂O", "highest_filled_eV": -11.916}}, "mechanism": "associative: the centre takes a new group, and the bond breaks afterwards", "lowest_path_found": [{"point": "the reactants' complex", "molecules": "Si₂H₆ + HF + 2 H₂O", "free_energy_at_25_C_kJ_per_mol": {"ωB97M-V": 29.1, "PBE0-D3(BJ)": 27.8, "r²SCAN-D4": 28.6, "LC-ωPBE-D3(BJ)": 28.1, "CCSD(T)": 30.5, "ωB97M-V in C-PCM": 33.8}, "energy_without_thermal_terms_by_ωB97M-V_kJ_per_mol": -11.4, "centre": "Si1", "centre's_charge": 0.39, "centre's_neighbours": [{"atoms": "Si1–Si2", "group": "SiH₃, which leaves", "length_ang": 2.348, "bond_order": 1.01, "charge": 0.39}, {"atoms": "Si1–H6", "group": "H", "length_ang": 1.487, "bond_order": 0.96, "charge": -0.13, "angle_from_the_leaving_atom": 110}, {"atoms": "Si1–H7", "group": "H", "length_ang": 1.487, "bond_order": 0.96, "charge": -0.13, "angle_from_the_leaving_atom": 110}, {"atoms": "Si1–H8", "group": "H", "length_ang": 1.486, "bond_order": 0.96, "charge": -0.13, "angle_from_the_leaving_atom": 111}]}, {"point": "saddle 1", "what": "Between the two ends of its descents, Si1–F3 forms, H12 moves from F3 to O4 and H14 moves from O4 to O5.", "unstable_mode_per_cm": "77i", "that_mode_mostly_changes": ["F3–H12"], "free_energy_at_25_C_kJ_per_mol": {"ωB97M-V": 114.3, "PBE0-D3(BJ)": 113.7, "r²SCAN-D4": 109.6, "LC-ωPBE-D3(BJ)": 122.0, "CCSD(T)": 131.4, "ωB97M-V in C-PCM": 137.0}, "energy_without_thermal_terms_by_ωB97M-V_kJ_per_mol": 63.4, "centre": "Si1", "centre's_charge": 0.7, "centre's_neighbours": [{"atoms": "Si1–Si2", "group": "SiH₃, which leaves", "length_ang": 2.48, "bond_order": 0.81, "charge": 0.19}, {"atoms": "Si1–F3", "group": "F", "length_ang": 1.796, "bond_order": 0.34, "charge": -0.72, "hydrogen_bonds_accepted": 0, "angle_from_the_leaving_atom": 174}, {"atoms": "Si1–H6", "group": "H", "length_ang": 1.496, "bond_order": 0.89, "charge": -0.2, "angle_from_the_leaving_atom": 89}, {"atoms": "Si1–H7", "group": "H", "length_ang": 1.49, "bond_order": 0.91, "charge": -0.18, "angle_from_the_leaving_atom": 95}, {"atoms": "Si1–H8", "group": "H", "length_ang": 1.501, "bond_order": 0.87, "charge": -0.21, "angle_from_the_leaving_atom": 88}], "other_changing_bonds": [{"atoms": "F3–H12", "length_ang": 2.497, "bond_order": 0}, {"atoms": "O4–H14", "length_ang": 1.342, "bond_order": 0.3}, {"atoms": "O5–H14", "length_ang": 1.109, "bond_order": 0.52}]}, {"point": "intermediate 1", "what": "an adduct", "molecules": "Si₂H₆F⁻ + H₃O⁺ + H₂O", "free_energy_at_25_C_kJ_per_mol": {"ωB97M-V": 109.1, "PBE0-D3(BJ)": 105.7, "r²SCAN-D4": 102.9, "LC-ωPBE-D3(BJ)": 116.5, "CCSD(T)": 125.2, "ωB97M-V in C-PCM": 131.6}, "energy_without_thermal_terms_by_ωB97M-V_kJ_per_mol": 63.3, "centre": "Si1", "centre's_charge": 0.73, "centre's_neighbours": [{"atoms": "Si1–Si2", "group": "SiH₃, which leaves", "length_ang": 2.488, "bond_order": 0.81, "charge": 0.2}, {"atoms": "Si1–F3", "group": "F", "length_ang": 1.78, "bond_order": 0.35, "charge": -0.72, "hydrogen_bonds_accepted": 0, "angle_from_the_leaving_atom": 179}, {"atoms": "Si1–H6", "group": "H", "length_ang": 1.494, "bond_order": 0.89, "charge": -0.19, "angle_from_the_leaving_atom": 90}, {"atoms": "Si1–H7", "group": "H", "length_ang": 1.506, "bond_order": 0.85, "charge": -0.23, "angle_from_the_leaving_atom": 90}, {"atoms": "Si1–H8", "group": "H", "length_ang": 1.495, "bond_order": 0.89, "charge": -0.2, "angle_from_the_leaving_atom": 90}]}, {"point": "saddle 2", "what": "Between the two ends of its descents, Si1–Si2 breaks and H14 moves from O5 to Si2.", "unstable_mode_per_cm": "129i", "that_mode_mostly_changes": ["Si1–Si2", "Si2–H14"], "free_energy_at_25_C_kJ_per_mol": {"ωB97M-V": 114.6, "PBE0-D3(BJ)": 113.2, "r²SCAN-D4": 108.4, "LC-ωPBE-D3(BJ)": 124.6, "CCSD(T)": 131.0, "ωB97M-V in C-PCM": 135.1}, "energy_without_thermal_terms_by_ωB97M-V_kJ_per_mol": 71.5, "centre": "Si1", "centre's_charge": 0.81, "centre's_neighbours": [{"atoms": "Si1–Si2", "group": "SiH₃, which leaves", "length_ang": 2.694, "bond_order": 0.63, "charge": 0.01}, {"atoms": "Si1–F3", "group": "F", "length_ang": 1.732, "bond_order": 0.41, "charge": -0.69, "hydrogen_bonds_accepted": 0, "angle_from_the_leaving_atom": 171}, {"atoms": "Si1–H6", "group": "H", "length_ang": 1.487, "bond_order": 0.89, "charge": -0.18, "angle_from_the_leaving_atom": 77}, {"atoms": "Si1–H7", "group": "H", "length_ang": 1.483, "bond_order": 0.9, "charge": -0.2, "angle_from_the_leaving_atom": 91}, {"atoms": "Si1–H8", "group": "H", "length_ang": 1.484, "bond_order": 0.9, "charge": -0.2, "angle_from_the_leaving_atom": 89}], "other_changing_bonds": [{"atoms": "Si2–H14", "length_ang": 2.414, "bond_order": 0.06}]}, {"point": "the products' complex", "molecules": "SiH₅OF + SiH₄ + H₂O", "free_energy_at_25_C_kJ_per_mol": {"ωB97M-V": -67.8, "PBE0-D3(BJ)": -41.0, "r²SCAN-D4": -53.3, "LC-ωPBE-D3(BJ)": -51.1, "CCSD(T)": -59.5, "ωB97M-V in C-PCM": -65.0}, "energy_without_thermal_terms_by_ωB97M-V_kJ_per_mol": -107.0, "centre": "Si1", "centre's_charge": 1.06, "centre's_neighbours": [{"atoms": "Si1–Si2", "group": "SiH₄, which leaves", "length_ang": 4.118, "bond_order": 0, "charge": 0.57}, {"atoms": "Si1–F3", "group": "F", "length_ang": 1.679, "bond_order": 0.52, "charge": -0.65, "hydrogen_bonds_accepted": 0}, {"atoms": "Si1–O4", "group": "OH₂", "length_ang": 2.278, "bond_order": 0.23, "charge": -0.74, "hydrogen_bonds_accepted": 0}, {"atoms": "Si1–H6", "group": "H", "length_ang": 1.475, "bond_order": 0.92, "charge": -0.18}, {"atoms": "Si1–H7", "group": "H", "length_ang": 1.476, "bond_order": 0.91, "charge": -0.19}, {"atoms": "Si1–H8", "group": "H", "length_ang": 1.474, "bond_order": 0.91, "charge": -0.19}], "imaginary_modes_counted_as_real_per_cm": ["6i"]}], "barrier": {"at_25_C_kJ_per_mol": {"ωB97M-V": 114.6, "PBE0-D3(BJ)": 113.7, "r²SCAN-D4": 109.6, "LC-ωPBE-D3(BJ)": 124.6, "CCSD(T)": 131.4, "ωB97M-V in C-PCM": 137.0}, "range_over_the_methods_kJ_per_mol": 27.4, "that_range_as_percent_of_ωB97M-V's_barrier": 24, "by_ωB97M-V_it_runs": "from the separate reactants to saddle 2", "its_parts_by_ωB97M-V_kJ_per_mol": {"energy_in_a_vacuum": 149.8, "the_continuum": -78.4, "zero_point_energy": 2.0, "thermal_enthalpy": 0.5, "minus_T_times_entropy": 40.6}, "the_same_rise_by_the_structures'_B3LYP-D4_kJ_per_mol": 138.5}, "rates": [{"celsius": 25, "barrier_by_ωB97M-V_kJ_per_mol": 114.6, "log10_of_the_rate_per_second_with_1_mol_per_L_of_etchant": {"ωB97M-V": -7.3, "PBE0-D3(BJ)": -7.1, "r²SCAN-D4": -6.4, "LC-ωPBE-D3(BJ)": -9.0, "CCSD(T)": -10.2, "ωB97M-V in C-PCM": -11.2}, "log10_of_the_dilute_rate_constant_from_the_separate_reactants_by_ωB97M-V_L_per_mol_s": -7.3}, {"celsius": 80, "barrier_by_ωB97M-V_kJ_per_mol": 123.0, "log10_of_the_rate_per_second_with_1_mol_per_L_of_etchant": {"ωB97M-V": -5.3, "PBE0-D3(BJ)": -5.2, "r²SCAN-D4": -4.6, "LC-ωPBE-D3(BJ)": -6.7, "CCSD(T)": -7.9, "ωB97M-V in C-PCM": -8.7}}], "net_reaction": {"about": "That bond's reaction with the neutral reagent, between separate molecules in the continuum with no explicit water, each at 1 mol/L but for water, which is pure. Against eight measured equilibria, ωB97M-V's net reactions are 28 kJ/mol (109%) too favourable for the four in which HF replaces a borate's OH, and 6 (47%) off on average for the rest. Against the NBS tables (Wagman et al., J. Phys. Chem. Ref. Data 11, Suppl. 2, 1982), ωB97M-V in SMD hydrates a lone HF 14 kJ/mol (43%) too weakly, and a water 4 kJ/mol (16%) too strongly, which by itself makes the side with HF too high.", "smiles": "F + [SiH3][SiH3] >> F[SiH3] + [SiH4]", "free_energy_at_25_C_kJ_per_mol": {"ωB97M-V": -116.2, "PBE0-D3(BJ)": -93.1, "r²SCAN-D4": -108.8, "LC-ωPBE-D3(BJ)": -101.3, "CCSD(T)": -111.1, "ωB97M-V in C-PCM": -117.5}, "energy_without_thermal_terms_by_ωB97M-V_kJ_per_mol": -111.5}, "other_saddles_or_held_points": {"about": "These are the structures' own B3LYP-D4 energies, with no thermal terms, above the reactants' complex. None is on the paths above.", "list": [{"between": ["intermediate 1", "an intermediate with the bond broken and a new group on the centre"], "is_a_saddle": false, "energy_kJ_per_mol": 132.8, "changing_bonds_ang": ["Si–Si 4.21"]}, {"between": ["the products' complex", "an intermediate with the bond broken and a new group on the centre"], "is_a_saddle": true, "energy_kJ_per_mol": 134.5, "changing_bonds_ang": ["Si–H 3.30", "O–H 1.35", "O–H 1.10"]}]}, "starts_in_the_search": 9752, "series": ["Si–SiH₃, with H or SiH₃ on the centre, in which what changes is the number of SiH₃ groups on the centre", "Si–SiH₃, with H or OH on the centre, in which what changes is the number of OH groups on the centre", "Si–SiH₃, with H or F on the centre, in which what changes is the number of F groups on the centre", "MH₃–M′H₃, in which what changes is the elements M and M′", "Si–SiH₃, with H or NH₂ on the centre, in which what changes is the number of NH₂ groups on the centre", "SiH₃–SiH₃ with each etchant"], "structures_ang": {"the separate cluster": ["Si 0.959 0.636 -0.232", "Si -0.959 -0.636 0.233", "H 0.786 1.385 -1.506", "H 1.211 1.614 0.860", "H 2.148 -0.247 -0.360", "H -1.225 -1.594 -0.873", "H -0.777 -1.407 1.492", "H -2.143 0.249 0.387"], "the reactants' complex": ["Si -0.786 -1.963 0.588", "Si 1.526 -1.593 0.405", "F -0.384 3.439 -2.701", "O 0.016 1.387 -1.421", "O -0.470 1.811 1.207", "H -1.103 -3.383 0.276", "H -1.251 -1.670 1.969", "H -1.534 -1.097 -0.359", "H 1.888 -0.251 0.930", "H 2.268 -2.618 1.187", "H 1.957 -1.683 -1.015", "H -0.235 2.601 -2.178", "H -0.556 0.663 -1.720", "H -0.187 1.507 -0.456", "H -1.330 1.490 1.520", "H 0.180 1.358 1.768"], "saddle 1": ["Si 1.287 0.273 -1.122", "Si -0.770 -0.841 -1.947", "F 2.685 1.094 -0.349", "O 0.576 0.879 2.315", "O -1.505 -0.285 1.753", "H 1.613 -0.968 -0.353", "H 1.872 0.474 -2.478", "H 0.399 1.324 -0.523", "H -1.670 -1.151 -0.759", "H -0.690 -2.192 -2.607", "H -1.718 -0.080 -2.835", "H 1.028 1.212 1.516", "H 1.206 0.271 2.740", "H -0.555 0.238 1.984", "H -1.511 -0.588 0.812", "H -2.248 0.341 1.852"], "intermediate 1": ["Si -1.744 -0.802 -0.068", "Si 0.154 -1.581 1.340", "F -3.079 -0.242 -1.105", "O 1.773 1.656 0.273", "O 0.573 1.522 -1.832", "H -2.473 -2.080 0.191", "H -0.813 -0.695 -1.247", "H -1.931 0.377 0.830", "H 1.289 -0.587 1.521", "H 0.912 -2.800 0.883", "H -0.167 -1.903 2.776", "H 1.211 1.603 -0.724", "H 2.733 1.683 0.106", "H -0.014 0.737 -1.780", "H 1.597 0.823 0.775", "H -0.018 2.289 -1.939"], "saddle 2": ["Si -1.343 -1.098 0.103", "Si 1.004 -1.431 1.383", "F -2.946 -1.088 -0.553", "O -0.482 2.580 -1.242", "O 1.363 1.003 -0.954", "H -1.594 -2.266 0.990", "H -0.678 -1.297 -1.207", "H -1.431 0.276 0.657", "H 2.366 -0.759 1.358", "H 1.398 -2.880 1.228", "H 0.673 -1.346 2.854", "H 2.127 1.465 -0.558", "H -1.165 2.408 -0.569", "H 1.102 0.283 -0.314", "H -0.917 2.432 -2.099", "H 0.524 1.719 -1.076"], "the products' complex": ["Si -0.549 1.239 -1.406", "Si -1.763 -1.446 1.471", "F -2.191 1.591 -1.385", "O 1.693 0.836 -1.433", "O 2.466 -0.265 0.926", "H -0.209 1.753 -2.746", "H -0.615 -0.227 -1.247", "H -0.117 2.020 -0.232", "H -0.300 -1.696 1.428", "H -2.405 -2.056 0.282", "H -2.013 0.015 1.480", "H 2.633 0.424 1.589", "H 2.000 0.418 -0.585", "H 1.729 -0.781 1.291", "H 1.967 0.226 -2.136", "H -2.326 -2.052 2.704"]}, "run_times": ["search by a learned potential (OrbMol-v2) plus a model of solvation, 2 runs (8 to 16 atoms): 125 to 1,071 s each on 16 vCPUs (AMD EPYC).", "convergence of saddles, with the descents to their ends, by B3LYP-D4 in C-PCM water, in PySCF, 4 runs (16 atoms): 297 to 1,135 s each on 4 vCPUs (AMD EPYC, Intel Xeon).", "relaxation of the lowest candidates by B3LYP-D4 in C-PCM water, in PySCF, 8 runs (2 to 16 atoms): 12 to 241 s each on 4 vCPUs (AMD EPYC, Intel Xeon).", "vibrations by B3LYP-D4 in C-PCM water, in PySCF, 5 runs (16 atoms): 118 to 209 s each on 16 vCPUs (AMD EPYC, Intel Xeon).", "def2-TZVPD single points in PySCF, in four functionals in SMD water, and in ωB97M-V also in C-PCM and a vacuum, 12 runs (2 to 16 atoms): 11 to 215 s each on 4 vCPUs (AMD EPYC, Intel Xeon).", "search by a learned potential (OrbMol-v2) plus a model of solvation, 4 runs (2 to 8 atoms): 11 to 21 s each on 4 vCPUs (AMD EPYC).", "vibrations by B3LYP-D4 in C-PCM water, in PySCF, 5 runs (2 to 8 atoms): 7 to 44 s each on 4 vCPUs (AMD EPYC)."]}